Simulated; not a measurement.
{"formula": "Sr2Pt4In3Ga", "space_group": "P-4m2", "property": "orbital make-up of the electronic states", "method": {"name": "r²SCAN, with Löwdin's projections of the states", "program": "our DFT code", "known_error": "In our tests on 61 crystals, our DFT code and VASP agreed within 0.05 eV on a centre and 1 point on a share nine times in ten, but another choice of orbitals often changes a share by 10 to 60% of itself, and typically moves a centre by 0.1 eV, or by 0.3 for an early metal's d and 0.7 for a metal's p."}, "notes": ["Our DFT code projects the states on free atoms' orbitals, made orthogonal by Löwdin's method, and our own script averages over energy, so counts and shares are approximate.", "A shell's centre is the mean energy of the middle 80% of its filled states, over all its element's atoms, and its marks are the means around their 10% and 90% points. Its count includes its share of the bonds, so a formally empty shell has one too.", "Energies are from the Fermi level, and states are counted down to −12 eV, or −17 for In 5s, In 5p, Ga 4s and Ga 4p. A shell may have gaps between its marks, so its centre is a mean and needn't be a level. Weight in a distant band can pull a mark far out, and the centre too.", "Densities of states are of both spins, and are converged to about 5%, except beside narrow peaks and in dips. Those at the Fermi level are averaged over about 0.1 eV, so beside a steep edge they take in its tail.", "The rest of the states lies in shells that aren't named, such as most elements' outer s, or in no orbital, as between the atoms. Most metals' empty p shells aren't projected on, so their neighbours' counts and shares take in part of that weight.", "The empty d shell of Sr is projected on for the shares, and not for the counts.", "The d shell of Sr is wide enough to take in part of the neighbours' states, so its weight at the Fermi level can be too high.", "These states are calculated without spin–orbit coupling, which would split In 5p and Pt 5d."], "structure": {"cell": {"a": 4.709, "c": 10.235}, "sites": [["Sr", "2g", 0, 0.5, 0.2412], ["Pt", "1a", 0, 0, 0], ["Pt", "1b", 0.5, 0.5, 0], ["Pt", "2g", 0, 0.5, 0.6159], ["In", "1c", 0.5, 0.5, 0.5], ["In", "2g", 0, 0.5, 0.8742], ["Ga", "1d", 0, 0, 0.5]], "relaxed_in": "r²SCAN", "starting_structure": "a calculated one from the Alexandria database"}, "values": {"filled_shells": {"Pt 5d": {"electrons_per_atom": 9.2, "centre_eV": -3.13, "lower_mark_eV": -4.5, "upper_mark_eV": -2.0}, "In 5s": {"electrons_per_atom": 1.3, "centre_eV": -5.96, "lower_mark_eV": -8.1, "upper_mark_eV": -1.3}, "In 5p": {"electrons_per_atom": 2.2, "centre_eV": -3.09, "lower_mark_eV": -5.9, "upper_mark_eV": -0.4}, "Ga 4s": {"electrons_per_atom": 1.3, "centre_eV": -6.25, "lower_mark_eV": -8.5, "upper_mark_eV": -1.5}, "Ga 4p": {"electrons_per_atom": 2.2, "centre_eV": -3.06, "lower_mark_eV": -6.5, "upper_mark_eV": -0.3}}, "states_at_the_fermi_level_per_eV_per_atom": 0.44, "mean_states_per_eV_per_atom_in_ranges_from_the_fermi_level": {"−1.5 to 0 eV": 0.38, "−0.3 to 0 eV": 0.46, "0 to 0.3 eV": 0.45, "0 to 1.5 eV": 0.44}, "shares_at_the_fermi_level_percent": {"In 5p": 29, "Pt 5d": 24, "Sr 4d": 16, "Ga 4p": 12, "In 5s": 6, "Ga 4s": 1, "the rest": 11}, "states_at_the_fermi_level_per_eV_per_atom_of_its_element": {"Sr 4d": 0.36, "Pt 5d": 0.26, "In 5s": 0.094, "In 5p": 0.42, "Ga 4s": 0.058, "Ga 4p": 0.54}}, "ground_state": {"method": "r²SCAN", "program": "our DFT code", "energy_above_hull_meV_per_atom": 60, "magnetic_order": "none"}, "notes_on_the_results": {"notes": ["Within 1.5 eV of the Fermi level the density of states, per eV and atom and averaged over about 0.1 eV, is highest (0.50) at +0.65 eV. Within 1.5 eV of the Fermi level it is lowest (0.24) at −1.15 eV."]}, "run_times": {"this_property": ["Our DFT code, r²SCAN single point with density of states, 2 runs (10 atoms, 256 k-points, 1,372-point k-mesh for the density of states): 37 to 38 s each on 16 vCPUs (AMD EPYC).", "Of these, the runs added for the analysis of the shells (methods run: r²SCAN) used 10 vCPU-minutes.", "Of these, the runs added for the analysis of the Fermi level (methods run: r²SCAN) used 9.9 vCPU-minutes.", "A calculation may also rest on runs that weren't added for it."]}}